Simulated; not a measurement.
{"what": "The least recoil energy that knocks Br off a surface, as in sputtering and in the ion step of plasma atomic layer etching", "surface": "bare Ge(100), with buckled dimers (p(2×2)), then modified (added Br: 10 in the cell, or 7.8 per nm²)", "kick": "It's given to the Br atom, along the outward normal.", "series": "Other records change the material, its ending, the modifier, its coverage, the kicked atoms or the angle.", "method": "Born–Oppenheimer molecular dynamics in plane-wave PAW DFT, with r²SCAN in VASP, a cutoff of 400 eV and no dipole correction. It has a shifted 2×2 mesh, Gaussian smearing of 0.08 eV, whose free energy it follows, and the PAW files Br, Ge and H.", "search": "The kicked atoms are given one common velocity, and the rest start still, at 0 K. Velocity Verlet moves them on VASP's forces, with no thermostat and a time step that keeps each move under about 0.1 Å. As bonds stretch, the electrons are solved again from spin-polarised starts, and a lower state is taken. A trial near the threshold then goes back to about where that state became the lower. The energy that it still gains is added to the outward motion of the kicked atoms and their ligands. A trial ends once the leading atom has turned back, or has come clear, with whatever it carries, by 2.5 Å more than the covalent radii's sum and at least 4 Å, or by 0.8 Å less once it's over the whole slab and pulled by under 0.2 eV/Å. One that does neither in 1.6 ps or 700 steps, or that nears the slab's next image, counts as not leaving. One that is clear counts as leaving if it has energy to spare. That is its kinetic energy along the normal, less the binding that remains and the numerical drift of the total energy, of which a hot molecule, or one with atoms that weren't kicked, is charged only its rise's share. The binding comes from the slab and the fragment calculated apart, each neutral and as it stands. Kicks are tried until one that takes it off and one that doesn't lie within 6%. That assumes that a stronger kick never does less, which can fail where the atom runs into others or can take them with it. Where that seemed likely, a weaker kick was tried too.", "limits": "This is one site and one direction, and counts only the first flight. What leaves is taken to be neutral, and the electrons stay in their lowest state that was found. Their total spin is free to change, which a real flight may be too quick for, and would then cost more. There are no vibrations, which would spread the threshold, and no spin–orbit coupling, which would lower it for a heavy open-shell atom. It isn't the ion energy at which sputtering begins, since an ion passes on only part of its energy, and that has to be turned outwards.", "check_against_measurements": "Three thresholds in r²SCAN were checked against electron-beam damage. A threshold's largest part is the energy to free an atom, which was checked by 24 elements' cohesive energies, without zero-point or spin–orbit terms. In r²SCAN those are a mean of 0.36 eV (6%) off, and the differences between elements 0.51 eV (25%), of which 94% have the right sign. The three thresholds meet the marks that were set beforehand, but those differences miss theirs, of 20%, so a comparison between elemental solids is rough. Its bonds to other elements weren't checked.", "slab": "Br₁₀Ge₅₆H₁₆, over 128 Å². The slab was cut from the bulk crystal, with 7 atomic layers and an H-capped back. The lowest 2 layers and their H are held. Of the surface before its modification: The p(2×2) buckling stands in for the real face's closely related c(4×2). The modified layer is the lowest, in r²SCAN+rVV10 in our DFT code, of those that learned potentials proposed after 7,862 trial structures. A plasma leaves a layer that is less ordered, and often thicker. Its lattice is r²SCAN+rVV10's, from our DFT code. Its free atoms were relaxed in r²SCAN in VASP, to a largest force of 0.04 eV/Å.", "threshold_in_r²SCAN": {"eV": 3.21, "between_eV": [3.129, 3.301], "found": "as the middle of those two kicks, to within 2.7%", "the_Br_leaves_just_above_it_as": "Br₂Ge"}, "the_kicked_atoms": {"about": "In r²SCAN, before the kick. Bonds are judged by distance, up to 1.25 times the covalent radii's sum, but none is counted between a compound's cations, and only one for an H on a non-metal. Bader's charges scatter by about 0.1 e between like atoms, and divide a bond between the host's own atoms unreliably.", "kicked_mass_Da": 79.9, "depth_of_the_Br_under_the_highest_atom_Å": 0.0, "bonds_to_the_rest_Å": {"Br–Ge": [2.32]}, "Bader_charges_e": {"the_kicked_Br": -0.4, "mean_of_the_atoms_that_hold_it": {"Ge": 0.77}}, "the_slab's_gap_on_these_k_points_eV": 1.08}, "frozen_removal_energy": {"about": "The energy to take the kicked atoms far away with every atom frozen, theirs and the slab's, as single points on the r²SCAN structure. The slab and the free atoms are each neutral, and each the lowest that a few starting spins led to. The other methods start from r²SCAN's electronic states, and only rVV10 has long-range dispersion. Nothing relaxes, so it's more than a desorption energy.", "eV": {"r²SCAN": 3.07, "r²SCAN+rVV10": 3.2, "PBEsol": 3.24, "RPBE": 2.63, "HSE06": 2.99}, "the_methods": "agree that it costs energy", "spread_eV": 0.61, "spread_%_of_r²SCAN's": 19.8, "moments_in_r²SCAN_μB": {"free Br": 1, "the slab that is left": 1.0}}, "trials_in_r²SCAN": [{"kick_eV": 2.66, "outcome": "the Br turned back", "after_fs": 254, "steps_calculated": 48, "highest_rise_Å": 1.97, "drift_of_the_total_energy_%_of_the_kick": 2.4}, {"kick_eV": 3.129, "outcome": "the Br turned back", "after_fs": 1110, "steps_calculated": 198, "highest_rise_Å": 3.76, "gained_by_changes_of_spin_state_eV": 0.03, "drift_of_the_total_energy_%_of_the_kick": 11.3}, {"kick_eV": 3.301, "outcome": "Br₂Ge leaves", "after_fs": 987, "steps_calculated": 180, "highest_rise_Å": 5.58, "binding_that_remains_eV": 0.1, "spare_eV": 0.03, "gained_by_changes_of_spin_state_eV": 0.02, "drift_of_the_total_energy_%_of_the_kick": 10.7}, {"kick_eV": 3.483, "outcome": "Br₂Ge leaves", "after_fs": 923, "steps_calculated": 162, "highest_rise_Å": 5.52, "binding_that_remains_eV": 0.08, "spare_eV": 0.08, "gained_by_changes_of_spin_state_eV": 0.04, "drift_of_the_total_energy_%_of_the_kick": 8.8}, {"kick_eV": 4.098, "outcome": "Br₂Ge comes clear, but would fall back", "after_fs": 1078, "steps_calculated": 191, "highest_rise_Å": 4.91, "spare_eV": -0.11, "gained_by_changes_of_spin_state_eV": 0.03, "drift_of_the_total_energy_%_of_the_kick": 9.2}, {"kick_eV": 4.323, "outcome": "Br leaves", "after_fs": 208, "steps_calculated": 54, "highest_rise_Å": 3.52, "kinetic_energy_along_the_normal_eV": 0.33, "binding_that_remains_eV": 0.24, "spare_eV": 0.05, "gained_by_changes_of_spin_state_eV": 0.03, "drift_of_the_total_energy_%_of_the_kick": 0.9}, {"kick_eV": 4.604, "outcome": "Br leaves", "after_fs": 160, "steps_calculated": 44, "highest_rise_Å": 3.36, "kinetic_energy_along_the_normal_eV": 0.8, "binding_that_remains_eV": 0.22, "spare_eV": 0.54, "gained_by_changes_of_spin_state_eV": 0.04, "drift_of_the_total_energy_%_of_the_kick": 0.9}], "the_slowest_flight_that_left": {"about": "In r²SCAN, after the kick of 3.301 eV. The rise, the kinetic energy and the pull are along the normal, for the centre of mass of the kicked atoms with any ligands that hung on them, less any that have broken away. Their moment is that within the PAW spheres, which hold only part of it.", "columns": ["fs", "rise_Å", "kinetic_energy_eV", "the_cell's_potential_energy_eV", "pull_back_eV_per_Å", "moment_μB"], "rows": [[21.49, 0.58, 2.61, 0.64, 1.79, 0.0], [40.6, 1.02, 1.79, 1.25, 1.85, 0.0], [69.33, 1.53, 0.88, 1.83, 1.75, 0.0], [123.08, 2.0, 0.04, 2.26, 1.86, 0.0], [231.08, 2.55, 0.36, 2.71, 1.5, 0.04], [344.79, 3.01, 0.76, 2.01, 0.14, 0.0], [398.79, 3.5, 0.04, 2.66, 1.85, 0.01], [536.79, 4.02, 0.03, 2.6, 1.67, 0.0], [656.79, 4.53, 0.26, 2.37, 1.72, 0.0], [800.79, 5.01, 0.15, 2.33, 1.71, 0.0], [950.71, 5.52, 0.1, 2.53, 1.74, 0.0]], "hardest_pull_eV_per_Å": 1.87, "at_a_rise_of_Å": 0.93, "as_Br₂Ge_comes_clear": {"angle_from_the_normal_deg": 20, "kinetic_energy_of_its_sideways_motion_eV": 0.03, "kinetic_energy_of_its_rotation_and_vibration_eV": 0.56, "kinetic_energy_of_the_slab_eV": 0.5, "largest_move_of_an_atom_of_the_slab_Å": 2.3}}, "least_energy_of_a_particle_that_could_give_the_kick": {"about": "By the kinematics of one elastic head-on collision, from the r²SCAN threshold. They hold only for one direct hit from behind the atom, as by an electron that has crossed a thin foil, and aren't thresholds for a plasma's ions.", "an_ion_eV": {"He": 17.7, "Ne": 4.99, "Ar": 3.62, "Kr": 3.22, "Xe": 3.42}, "an_electron_keV": 106.0}, "tests_of_the_method": {"The frozen removal energy in r²SCAN on a Γ-centred 3×3 mesh": {"eV": 3.08, "difference_eV": 0.0, "difference_%": 0.0}}, "structure": {"about": "In Å, with atoms counted from 0.", "cell": [[11.313, 0.0, 0.0], [0.0, 11.313, 0.0], [0.0, 0.0, 26.9]], "symbols": ["Ge", "Ge", "Ge", "Ge", "Ge", "Ge", "Ge", "Ge", "Ge", "Ge", "Ge", "Ge", "Ge", "Ge", "Ge", "Ge", "H", "H", "H", "H", "H", "H", "H", "H", "H", "H", "H", "H", "H", "H", "H", "H", "Ge", "Ge", "Ge", "Ge", "Ge", "Ge", "Ge", "Ge", "Ge", "Ge", "Ge", "Ge", "Ge", "Ge", "Ge", "Ge", "Ge", "Ge", "Ge", "Ge", "Ge", "Ge", "Ge", "Ge", "Ge", "Ge", "Ge", "Ge", "Ge", "Ge", "Ge", "Ge", "Ge", "Ge", "Ge", "Ge", "Ge", "Ge", "Ge", "Ge", "Br", "Br", "Br", "Br", "Br", "Br", "Br", "Br", "Br", "Br"], "positions": [[8.485, 5.657, 2.938], [0.0, 8.485, 2.938], [8.485, 0.0, 2.938], [0.0, 2.828, 2.938], [2.828, 5.657, 2.938], [5.657, 8.485, 2.938], [2.828, 0.0, 2.938], [5.657, 2.828, 2.938], [9.899, 4.243, 4.352], [1.414, 7.071, 4.352], [9.899, 9.899, 4.352], [1.414, 1.414, 4.352], [4.243, 4.243, 4.352], [7.071, 7.071, 4.352], [4.243, 9.899, 4.352], [7.071, 1.414, 4.352], [7.63, 4.815, 2.007], [9.34, 6.498, 2.007], [0.842, 9.34, 2.007], [10.472, 7.63, 2.007], [7.648, 10.459, 2.0], [9.322, 0.855, 2.0], [10.459, 1.992, 2.0], [0.855, 3.665, 2.0], [1.992, 4.802, 2.0], [3.665, 6.511, 2.0], [4.802, 7.648, 2.0], [6.511, 9.322, 2.0], [1.974, 10.472, 2.007], [3.683, 0.842, 2.007], [4.815, 1.974, 2.007], [6.498, 3.683, 2.007], [0.019, 5.633, 5.776], [2.838, 8.484, 5.753], [11.313, 0.006, 5.76], [2.778, 2.862, 5.802], [5.628, 5.703, 5.728], [8.488, 8.458, 5.809], [5.675, 11.297, 5.756], [8.503, 2.811, 5.763], [1.357, 4.266, 7.341], [4.276, 7.135, 7.209], [1.419, 9.891, 7.137], [4.229, 1.402, 7.101], [7.04, 4.274, 7.052], [9.897, 6.968, 7.207], [7.072, 9.901, 7.239], [9.905, 1.381, 7.231], [2.934, 5.704, 8.657], [5.642, 8.568, 8.726], [2.836, 0.012, 8.522], [5.689, 2.815, 8.422], [8.411, 5.549, 8.596], [11.338, 8.439, 8.524], [8.496, -0.035, 8.699], [-0.143, 2.818, 8.798], [4.406, 4.224, 9.941], [7.116, 7.086, 10.008], [4.3, 10.151, 10.142], [7.268, 1.716, 9.949], [9.086, 3.618, 10.064], [1.615, 7.281, 9.996], [10.023, 9.822, 10.038], [1.468, 1.416, 10.005], [6.055, 5.362, 11.362], [8.704, 8.307, 11.458], [5.242, 0.869, 11.352], [8.29, 4.523, 12.243], [9.123, 6.633, 13.301], [2.385, 9.207, 11.428], [0.521, 10.888, 11.292], [3.306, 2.485, 11.213], [2.533, 3.162, 13.287], [11.577, 5.696, 11.123], [2.635, 8.938, 13.712], [7.367, -1.452, 12.561], [5.202, 0.63, 13.677], [7.594, 7.06, 14.994], [8.186, 2.894, 13.873], [11.099, 6.555, 14.496], [-0.227, 0.155, 13.404], [4.66, 6.361, 12.923]], "held_atoms": [0, 1, 2, 3, 4, 5, 6, 7, 8, 9, 10, 11, 12, 13, 14, 15, 16, 17, 18, 19, 20, 21, 22, 23, 24, 25, 26, 27, 28, 29, 30, 31], "kicked_atoms": [77], "direction_of_the_kick": [0, 0, 1], "moves_of_over_0.2_Å_by_the_end_of_the_trial_at_3.301_eV": {"Ge 48": [0.09, -0.15, 0.12], "Ge 53": [0.14, -0.22, 0.2], "Ge 56": [0.15, -0.17, 0.18], "Ge 61": [0.2, -0.24, 0.34], "Ge 62": [0.12, -0.17, 0.13], "Ge 63": [0.15, -0.02, 0.16], "Ge 64": [0.2, -0.05, 0.09], "Ge 65": [0.2, -0.52, -0.11], "Ge 66": [0.32, -0.2, -0.02], "Ge 67": [0.57, 0.79, -0.31], "Ge 68": [-0.12, -1.65, 4.93], "Ge 69": [0.23, -0.03, 0.09], "Ge 70": [0.14, -0.06, 0.15], "Ge 71": [0.26, -0.24, 0.29], "Br 72": [0.66, -0.64, 0.48], "Br 73": [0.8, -0.28, 0.75], "Br 74": [0.5, 0.32, 0.06], "Br 75": [1.02, -1.69, 1.02], "Br 76": [1.25, -0.52, -0.27], "Br 77": [2.39, -2.92, 5.56], "Br 78": [1.33, 1.86, 0.23], "Br 79": [-1.06, 0.37, 3.45], "Br 80": [0.17, 0.01, 0.14], "Br 81": [0.44, -0.29, 0.42]}}, "run_times": ["r²SCAN relaxation in VASP (82 atoms): 778 s on 32 vCPUs (Intel Xeon).", "single point in VASP (r²SCAN), 9 runs (79 to 82 atoms): 148 to 882 s each on 32 vCPUs (AMD EPYC, Intel Xeon).", "single points of a free atom or molecule in VASP, in several spin states (r²SCAN), 4 runs (1 to 3 atoms): 54 to 80 s each on 16 vCPUs (AMD EPYC).", "a leg of a r²SCAN trajectory in VASP, 32 runs (82 atoms): 1,539 to 6,344 s each on 32 vCPUs (AMD EPYC, Intel Xeon).", "single points in VASP (r²SCAN, r²SCAN+rVV10, PBEsol, RPBE), 2 runs (81 to 82 atoms): 323 to 379 s each on 32 vCPUs (AMD EPYC, Intel Xeon).", "single points of a free atom or molecule in VASP, in several spin states (r²SCAN, r²SCAN+rVV10, PBEsol, RPBE) (1 atoms): 83 s on 16 vCPUs (AMD EPYC).", "r²SCAN single point in VASP, with Bader's charges by critic2 (82 atoms): 158 s on 32 vCPUs (AMD EPYC).", "single points in VASP (r²SCAN, HSE06), 2 runs (81 to 82 atoms): 1,801 to 2,680 s each on 32 vCPUs (AMD EPYC).", "single points of a free atom or molecule in VASP, in several spin states (r²SCAN, HSE06) (1 atoms): 62 s on 16 vCPUs (Intel Xeon)."]}